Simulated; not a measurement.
{"formula": "Sm", "space_group": "R-3m", "property": "sound speeds, the Debye temperature, and rough estimates of the thermal conductivity", "method": {"name": "Christoffel's equation for sound, starting from the crystal as relaxed in BLYP", "program": "dft", "run_in": "BLYP", "by_quantity": ["Debye temperature, longitudinal speed of sound, transverse speed of sound: BLYP, from the elastic constants"], "in_general": "The elastic constants, from strained cells in the ground state's own method, give the speeds and the Debye temperature. Cahill's model gives the conductivity of a glass, and Slack's formula a rough one for the crystal, with no scattering calculated and the anharmonicity guessed from Poisson's ratio. In our test on 51 measured crystals, with r²SCAN's elastic constants, Slack's was typically off by a factor of 2.6, either way. The ground state's own program gives the stresses. Our own scripts fit the elastic constants to them, and apply the published formulas.", "caveats": ["Our PAW files hold the 4f electrons of Sm in the core, as those of a trivalent ion, so its 4f moments and levels are left out unless a method treats that shell by name."]}, "values": {"longitudinal_sound_speed_of_a_polycrystal_in_km/s": 2.98, "shear_sound_speed_of_a_polycrystal_in_km/s": 1.7, "Debye_mean_of_the_sound_speeds_in_km/s": 1.89, "highest_sound_speed_in_any_direction_in_km/s": 3.12, "lowest_sound_speed_in_any_direction_in_km/s": 1.54, "acoustic_impedance_of_a_polycrystal_in_MRayl": 21.0, "Debye_temperature_from_the_elastic_constants_in_K": 171, "least_lattice_thermal_conductivity_at_300_K_by_Cahill's_model_in_W/(m_K)": 0.32, "lattice_thermal_conductivity_at_300_K_by_Slack's_formula_in_W/(m_K)": null}, "structure": {"cell": {"a": 3.709, "c": 26.723}, "sites": [["Sm", "3a", 0, 0, 0], ["Sm", "6c", 0, 0, 0.2224]], "relaxed_in": "BLYP", "starting_structure": "a measured one from the Crystallography Open Database"}, "notes_on_the_results": {"notes": ["Sound, from the elastic constants by the DFT code's BLYP: in a polycrystal 2.98 km/s lengthwise and 1.70 in shear, from a bulk modulus of 35.4 GPa, a shear modulus of 20.5 GPa and a density of 7.06 g/cm³. Its acoustic impedance is 21.0 MRayl.", "The three waves' speeds in km/s are 3.02, 1.80 and 1.54 along a; 3.12, 1.61 and 1.61 along c. Over all directions they range from 1.54 to 3.12.", "Debye temperature: 171 K, from a mean speed of 1.89 km/s, which is over the single crystal's directions and weights the slowest waves most.", "Cahill's model gives 0.32 W/(m K) at 300 K for the conductivity that its lattice would have as a glass, which is roughly the least that it could have.", "In BLYP it is a metal, whose electrons carry and scatter heat, so Slack's estimate is left out."]}, "run_times": {"this_calculation": ["BLYP relaxation in a fixed cell for the elastic constants, 4 runs (3 atoms, 20×20×20 k-mesh): from 18 s to 49 s (both of those: 2 steps) on 16 vCPUs, summing to 2.4 min."]}}